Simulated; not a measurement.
{"material": "amorphous SiO₂/largely crystalline HfO₂ with an oxide layer of Ba, at 3.6×10¹⁴ cations/cm²", "family": "thinner and thicker dipole layers between amorphous silica and largely crystalline hafnia", "design": {"dopant": "Ba", "codopant": null, "share": 50, "cations": 4}, "added_cations_1e14_per_cm2": {"Ba": 3.63}, "method": "Learned potentials made this structure. NEP89 quenched the two films, and PET-MAD relaxed them, and then, with every mass set to 25 u, melted the middle of the stack at 5000 K, held it at 3200 K for 4.5 ps, cooled it to 1400 K in 9 ps and then to 100 K, and relaxed it. r²SCAN at 500 eV (PAW, Γ point, dipole correction) then relaxed it for up to 12 steps, towards 0.12 eV/Å. Atoms tagged 0 stayed where the potentials put them, and those tagged 2 moved as one body. The undoped stacks' and crystalline oxides' values were calculated beforehand in the DFT code, with the same PAW files. A threshold shift is the vacuum step of a blank, which is the same stack with a layer of HfO₂, less this stack's. The blank's layer has as many cations as this one. What HSE06 adds to the blank is taken from a blank with eight. No cell was tested for whether bonds still join the silica to the hafnia.", "check_against_measurements": "At this dose the method failed its check. With La, Al and Y, mean shifts from the blank were 0.165 V off, where predicting no shift gives 0.166, though the three came out in the measured order. From the stack with no layer, which wasn't the check's zero, they were 0.05 V off. The measured values were interpolated or scaled from other doses, and the other elements and quantities are unchecked at this one. No measured shift was compared for Ba.", "limits": "There is no silicon channel, gate metal or fixed charge, and the layer was put at the interface by hand. The potentials have no explicit long-range electrostatics. PET-MAD's energies favour large dipoles more than r²SCAN's do, so it probably exaggerates differences between layers. The slab's free faces can set its gap. The melt's height is fixed by an assumed volume for each oxide, which the added thickness mostly repeats.", "note": "This is one small glass. Its step scatters from glass to glass by 0.6 to 1.2 V, depending on the layer, so only the mean of many is a prediction. A state's shares are as the DFT code divides it among the atoms, and another division would give other shares.", "zero_of_the_shifts": "The blank only adds HfO₂ to HfO₂, which should shift nothing, yet its vacuum step lies 0.21 ± 0.05 V from that of the stack with no layer, for an unknown cause. So the zero of these shifts is unsure by about that much, and those from the blank were mostly more negative than the measured ones.", "threshold_shift_of_all_cells_V": {"mean": -0.871, "standard_error": 0.087, "cells": 127, "mean_from_the_stack_with_no_layer": -0.658}, "r2SCAN": {"vacuum_step_hafnia_less_silica_eV": 0.646, "slab_gap_eV": 3.116, "highest_filled_state_shares": {"O": 0.94, "Si": 0.0, "Hf": 0.04, "Ba": 0.02}, "lowest_empty_state_shares": {"O": 0.68, "Si": 0.29, "Hf": 0.0, "Ba": 0.02}, "threshold_shift_V": -1.818, "largest_force_left_eV_per_angstrom": 0.103, "dopants": {"Ba": {"effective_coordination_number": 5.42, "oxygen_bond_angstrom": 2.703, "share_of_its_oxygens_on_Si": 0.21, "share_of_its_oxygens_on_Hf": 0.79}}, "Si_O_Si_bridges": 47, "oxygens_on_one_Si": 2, "O_O_bonds": 0}, "structure_from_the_learned_potentials": {"cell_angstrom": [10.5, 10.5, 28.0], "elements": "O Si O Si O O O Si O O Si Si O O Si Si O Si O Si O O O O O O Si O O Si Si O Si O O O O O O O O O Si O Si Si Si Si O O O O O O O O Si Si O O O O Si Si O O Si O O O O Si O O Hf O Hf O O O O O O O Hf Hf O Hf O O O O O O O O O O O Hf O Hf O O O Hf Hf O Hf O Hf O O O O Hf O O O O O Hf Hf Hf O Hf O Hf O O O O O Hf Hf O Hf Hf Hf O Hf O Hf O Ba Ba O O Ba O O Ba", "tags": "10011010111001110001011000111001110010000001100101111000100010110011111012112111111111122212211122222221211122212221212122211111222121122221112211111111", "positions_angstrom": [[4.636, 3.123, 11.595], [8.084, 5.656, 6.477], [2.458, 1.23, 7.673], [0.844, 1.633, 11.638], [4.106, 6.085, 9.788], [4.621, 7.228, 5.382], [2.59, 3.173, 9.699], [8.967, 0.831, 7.061], [4.141, 7.218, 12.116], [5.874, 7.983, 10.234], [3.085, 3.427, 11.213], [7.81, 8.662, 6.678], [7.625, 8.585, 8.311], [8.621, 6.639, 10.789], [3.181, 6.376, 11.08], [6.588, 9.166, 9.391], [8.011, 5.58, 8.105], [2.859, 3.557, 5.644], [8.404, 7.239, 6.15], [8.257, 6.24, 12.396], [5.014, 1.647, 7.12], [0.015, 8.557, 13.248], [0.519, 0.5, 12.748], [6.356, 9.006, 6.046], [0.539, 3.223, 7.841], [4.599, 8.04, 7.845], [5.98, 2.319, 11.173], [9.272, 4.312, 9.936], [6.59, 6.37, 12.321], [5.016, 5.669, 5.796], [3.93, 6.607, 8.272], [7.344, 10.057, 10.52], [1.238, 7.39, 9.096], [2.797, 4.943, 11.726], [9.648, 1.973, 6.112], [4.716, 5.544, 7.374], [1.098, 0.924, 10.195], [10.43, 6.488, 8.829], [6.643, 5.344, 5.712], [5.637, 10.237, 8.635], [2.336, 6.854, 8.029], [2.965, 3.714, 7.255], [6.07, 1.26, 8.267], [10.024, 2.545, 11.634], [5.709, 7.625, 11.802], [10.417, 3.417, 6.323], [4.815, 8.59, 6.316], [9.961, 9.756, 12.413], [9.85, 0.458, 8.356], [9.91, 9.61, 10.799], [8.459, 10.339, 12.843], [2.192, 2.397, 12.104], [1.855, 7.165, 10.609], [3.967, 4.629, 5.049], [7.546, 1.38, 7.619], [0.984, 8.976, 8.921], [7.025, 10.22, 12.1], [3.644, 0.997, 6.531], [3.87, 9.921, 6.101], [9.304, 4.615, 6.092], [7.402, 3.012, 11.352], [1.226, 3.705, 5.34], [9.038, 5.827, 9.39], [8.885, 3.626, 11.336], [8.76, 9.914, 6.273], [3.258, 1.998, 5.284], [0.188, 10.237, 9.518], [6.151, 8.954, 12.627], [5.835, 2.119, 9.592], [8.791, 4.695, 12.538], [10.192, 7.984, 17.445], [2.073, 2.758, 8.208], [8.452, 2.652, 19.37], [3.21, 9.121, 21.129], [6.881, 1.529, 18.721], [8.8, 9.127, 15.675], [1.458, 8.007, 21.415], [3.253, 7.64, 17.213], [0.223, 5.823, 15.744], [1.515, 3.014, 15.039], [1.072, 0.406, 17.988], [8.487, 5.509, 18.358], [4.954, 2.267, 19.207], [6.685, 7.819, 17.195], [3.059, 1.409, 18.765], [3.181, 6.247, 18.732], [10.294, 3.036, 17.172], [10.209, 0.094, 22.518], [8.457, 4.191, 22.944], [4.956, 4.191, 22.951], [8.413, 7.929, 19.315], [8.46, 1.385, 22.893], [1.46, 9.445, 22.941], [4.948, 7.663, 19.235], [6.162, 5.408, 16.871], [1.2, 9.035, 15.65], [10.208, 9.121, 21.128], [8.457, 9.443, 22.943], [4.958, 6.634, 22.894], [3.21, 5.341, 22.52], [10.205, 1.344, 20.933], [3.21, 0.09, 22.52], [1.455, 6.635, 22.886], [8.832, 0.498, 17.995], [1.454, 1.387, 22.89], [10.212, 1.823, 18.752], [10.129, 6.497, 18.837], [6.643, 2.603, 17.119], [6.708, 0.092, 22.52], [3.211, 3.871, 21.129], [8.456, 2.756, 21.418], [3.423, 10.021, 18.295], [6.704, 3.872, 21.13], [3.21, 1.344, 20.938], [4.959, 9.442, 22.947], [1.324, 4.281, 16.482], [6.703, 6.595, 20.938], [6.444, 10.182, 18.143], [6.706, 9.123, 21.128], [1.516, 2.591, 19.358], [10.208, 6.593, 20.933], [8.457, 8.007, 21.417], [6.707, 5.34, 22.522], [4.948, 9.005, 17.381], [4.859, 5.085, 18.958], [10.157, 7.776, 15.128], [1.518, 7.822, 19.296], [8.246, 9.08, 17.606], [1.461, 4.193, 22.943], [3.209, 6.594, 20.936], [4.962, 1.385, 22.896], [4.689, 9.6, 15.609], [8.46, 6.632, 22.887], [4.924, 3.757, 17.186], [6.561, 6.335, 18.659], [10.209, 3.869, 21.128], [4.958, 8.004, 21.419], [1.46, 2.755, 21.416], [10.209, 5.341, 22.517], [8.698, 6.869, 13.78], [1.678, 8.983, 17.594], [3.364, 2.331, 17.082], [4.957, 2.754, 21.42], [6.707, 1.346, 20.936], [8.224, 4.421, 15.931], [10.464, 0.938, 15.44], [4.939, 3.764, 15.185], [1.242, 5.348, 18.525], [3.868, 1.579, 14.639], [6.037, 1.027, 12.191], [3.195, 5.05, 16.925], [4.518, 6.325, 15.012]]}, "structure_after_r2SCAN": {"cell_angstrom": [10.5, 10.5, 28.0], "elements": "O Si O Si O O O Si O O Si Si O O Si Si O Si O Si O O O O O O Si O O Si Si O Si O O O O O O O O O Si O Si Si Si Si O O O O O O O O Si Si O O O O Si Si O O Si O O O O Si O O Hf O Hf O O O O O O O Hf Hf O Hf O O O O O O O O O O O Hf O Hf O O O Hf Hf O Hf O Hf O O O O Hf O O O O O Hf Hf Hf O Hf O Hf O O O O O Hf Hf O Hf Hf Hf O Hf O Hf O Ba Ba O O Ba O O Ba", "tags": "10011010111001110001011000111001110010000001100101111000100010110011111012112111111111122212211122222221211122212221212122211111222121122221112211111111", "positions_angstrom": [[4.62, 3.122, 11.549], [8.084, 5.656, 6.477], [2.458, 1.23, 7.673], [0.797, 1.622, 11.663], [4.074, 6.059, 9.778], [4.621, 7.228, 5.382], [2.574, 3.164, 9.693], [8.967, 0.831, 7.061], [4.058, 7.249, 12.076], [5.791, 7.996, 10.187], [3.064, 3.408, 11.216], [7.81, 8.662, 6.678], [7.625, 8.585, 8.311], [8.56, 6.676, 10.738], [3.139, 6.351, 11.066], [6.573, 9.156, 9.391], [8.011, 5.58, 8.105], [2.859, 3.557, 5.644], [8.404, 7.239, 6.15], [8.115, 6.262, 12.323], [5.014, 1.647, 7.12], [-0.158, 8.467, 13.18], [0.471, 0.467, 12.744], [6.356, 9.006, 6.046], [0.539, 3.223, 7.841], [4.599, 8.04, 7.845], [5.972, 2.31, 11.173], [9.248, 4.325, 9.942], [6.459, 6.275, 12.133], [5.016, 5.669, 5.796], [3.93, 6.607, 8.272], [7.329, 10.023, 10.521], [1.231, 7.391, 9.094], [2.752, 4.923, 11.709], [9.648, 1.973, 6.112], [4.716, 5.544, 7.374], [1.067, 0.93, 10.205], [10.43, 6.488, 8.829], [6.643, 5.344, 5.712], [5.637, 10.237, 8.635], [2.336, 6.854, 8.029], [2.965, 3.714, 7.255], [6.07, 1.26, 8.267], [10.008, 2.574, 11.648], [5.634, 7.603, 11.752], [10.417, 3.417, 6.323], [4.815, 8.59, 6.316], [9.908, 9.734, 12.393], [9.85, 0.458, 8.356], [9.875, 9.6, 10.774], [8.419, 10.375, 12.81], [2.168, 2.372, 12.095], [1.82, 7.146, 10.6], [3.967, 4.629, 5.049], [7.546, 1.38, 7.619], [0.984, 8.976, 8.921], [6.977, 10.195, 12.096], [3.644, 0.997, 6.531], [3.87, 9.921, 6.101], [9.304, 4.615, 6.092], [7.394, 2.999, 11.389], [1.226, 3.705, 5.34], [9.028, 5.84, 9.393], [8.864, 3.653, 11.355], [8.76, 9.914, 6.273], [3.258, 1.998, 5.284], [0.176, 10.234, 9.527], [6.118, 8.905, 12.592], [5.86, 2.131, 9.58], [8.748, 4.765, 12.514], [9.61, 8.204, 17.321], [2.073, 2.758, 8.208], [7.8, 2.879, 19.219], [2.564, 9.381, 20.997], [6.235, 1.752, 18.59], [8.232, 9.25, 15.514], [0.811, 8.267, 21.282], [2.65, 7.924, 17.101], [-0.276, 5.997, 15.713], [0.89, 3.182, 14.874], [0.461, 0.659, 17.913], [7.88, 5.756, 18.257], [4.308, 2.529, 19.037], [6.055, 8.042, 17.051], [2.394, 1.692, 18.668], [2.558, 6.512, 18.621], [9.698, 3.239, 17.034], [9.562, 0.354, 22.385], [7.811, 4.451, 22.811], [4.31, 4.451, 22.818], [7.779, 8.178, 19.164], [7.813, 1.645, 22.76], [0.814, 9.705, 22.809], [4.328, 7.938, 19.108], [5.571, 5.622, 16.795], [0.615, 9.345, 15.577], [9.561, 9.381, 20.996], [7.81, 9.703, 22.811], [4.311, 6.894, 22.761], [2.563, 5.601, 22.387], [9.559, 1.604, 20.8], [2.564, 0.35, 22.388], [0.809, 6.895, 22.754], [8.216, 0.734, 17.779], [0.808, 1.647, 22.758], [9.562, 2.046, 18.633], [9.545, 6.718, 18.721], [5.971, 2.795, 16.97], [6.062, 0.352, 22.387], [2.564, 4.131, 20.996], [7.81, 3.016, 21.285], [2.832, 10.345, 18.101], [6.058, 4.132, 20.998], [2.563, 1.604, 20.805], [4.312, 9.702, 22.814], [0.822, 4.378, 16.387], [6.056, 6.855, 20.805], [5.857, 10.397, 18.027], [6.059, 9.383, 20.995], [0.842, 2.856, 19.238], [9.561, 6.853, 20.801], [7.81, 8.266, 21.285], [6.06, 5.6, 22.389], [4.347, 9.258, 17.271], [4.239, 5.355, 18.869], [9.692, 7.924, 15.106], [0.892, 8.075, 19.172], [7.638, 9.294, 17.44], [0.814, 4.453, 22.811], [2.563, 6.854, 20.804], [4.315, 1.645, 22.763], [4.145, 9.83, 15.472], [7.813, 6.892, 22.755], [4.295, 4.025, 17.11], [5.953, 6.602, 18.568], [9.563, 4.129, 20.996], [4.312, 8.264, 21.286], [0.813, 3.015, 21.284], [9.563, 5.601, 22.384], [8.353, 6.989, 13.697], [1.087, 9.26, 17.508], [2.557, 2.75, 17.021], [4.311, 3.014, 21.288], [6.06, 1.606, 20.803], [7.658, 4.616, 15.914], [9.787, 1.146, 15.32], [4.279, 4.004, 15.108], [0.656, 5.579, 18.442], [3.285, 1.717, 14.692], [5.998, 1.002, 12.153], [2.615, 5.365, 16.808], [3.956, 6.6, 14.979]]}, "run_times": ["melt and quench of 2 cells with the learned potential PET-MAD, 64 runs (152 atoms): 2,449 to 5,325 s each on 4 vCPUs (AMD EPYC, Intel Xeon).", "r²SCAN relaxation, 127 runs (152 atoms): 85 to 1,193 s each on 16 vCPUs (AMD EPYC, Intel Xeon).", "HSE06 single point, 4 runs (152 atoms): 328 to 542 s each on 16 vCPUs (AMD EPYC)."]}